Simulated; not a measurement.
{"formula": "Sc4MgCo3", "space_group": "P4/mmm", "property": "relaxed structure and formation energy", "method": {"name": "r²SCAN", "program": "dft", "known_error": "On magnetic metals in our tests, it missed measured formation enthalpies by 0.08 eV per atom and volumes by 2% on average. Its competing phases and elements may have used any of our builds. Put on one zero, their energies agreed within 0.13 meV per atom in nine of ten, but about one magnetic run in fifty ended in another state."}, "notes": ["A learned potential took the relaxation's first steps, and DFT finished it. No distortion of lower symmetry was looked for, except any that an order of spins or orbitals brings, so the crystal may be unstable against one.", "The hull is built from a list of measured and predicted phases of these elements, in the same method. Most of those were relaxed by a learned potential and then loosely by DFT, which in a few left the potential's cell as it was.", "In our tests the cohesive energies of 22 transition metals missed by 0.4 eV per atom on average, and a compound carries its elements' errors in proportion.", "The states at the Fermi level are averaged over about 0.1 eV.", "A label such as Sc1 counts that element's sites, in the structure's order.", "The formation energy is relative to hcp Sc (ferromagnetic in r²SCAN, unlike the real metal; the moments lower that metal by about 40 meV per Sc atom), hcp Mg and ferromagnetic fcc Co (lower in r²SCAN than its usual form).", "Our list of phases has no other structure of this formula, so none was compared.", "r²SCAN puts the magnetic metals Cr, Fe and Co too low in energy beside many of their compounds, so one that has been made can seem unstable, most of all where that element is among its competing phases. In our tests, the formation energies of CoSb, Co₂P, Zr₂Co, HfCo₂, FeGe, FeSi and Cr₃Si lay about 0.1 to 0.2 eV per atom above measured ones, but those of Pt's alloys with Cr or Fe (CrPt₃, FePt, FePt₃ and Fe₃Pt) lay about as far below.", "r²SCAN can give a metal moments that are too large, or that the real one lacks, and can choose the wrong order."], "structure": {"cell": {"a": 3.164, "c": 14.119}, "sites": [["Sc", "2g", 0, 0, 0.1702], ["Sc", "2g", 0, 0, 0.3894], ["Mg", "1c", 0.5, 0.5, 0], ["Co", "1d", 0.5, 0.5, 0.5], ["Co", "2h", 0.5, 0.5, 0.2732]], "relaxed_in": "r²SCAN", "before_relaxation": {"source": "a guess, made by putting other elements into another crystal's structure, and relaxing or resizing it with learned potentials", "space_group": "P4/mmm", "cell": {"a": 3.173, "c": 14.089}, "sites": [["Sc", "2g", 0, 0, 0.1694], ["Sc", "2g", 0, 0, 0.3889], ["Mg", "1c", 0.5, 0.5, 0], ["Co", "1d", 0.5, 0.5, 0.5], ["Co", "2h", 0.5, 0.5, 0.2728]]}}, "values": {"formation_energy_eV_per_atom": -0.267, "energy_above_hull_meV_per_atom": 1, "cohesive_energy_eV_per_atom": 4.27, "band_gap_eV": 0.0, "states_at_fermi_level_per_eV_per_atom": 0.33, "unenhanced_sommerfeld_coefficient_mJ_per_K2_per_mol_of_atoms": 0.78, "density_g_per_cm3": 4.48, "volume_Å3_per_atom": 17.66, "magnetic_order": "ferromagnetic", "kind_of_order_is_decided_in_this_method": true, "net_moment_μB_per_formula_unit": 1.16, "dimensions_of_bonding": 3, "is_polar": false, "nearest_neighbours_Å": {"Sc–Co": 2.67, "Mg–Mg": 3.16}, "neighbours": {"Sc1": "4 Co at 2.67 Å, 5 Sc (1 at 3.09 and 4 at 3.16 Å) and 4 Mg at 3.28 Å", "Sc2": "8 Co (4 at 2.73 and 4 at 2.77 Å) and 6 Sc (1 at 3.09, 1 at 3.12 and 4 at 3.16 Å)", "Mg": "4 Mg at 3.16 Å and 8 Sc at 3.28 Å [cuboctahedron]", "Co1": "8 Sc at 2.73 Å and 6 Co (4 at 3.16 and 2 at 3.20 Å)", "Co2": "8 Sc (4 at 2.67 and 4 at 2.77 Å) and 5 Co (4 at 3.16 and 1 at 3.20 Å)"}, "shortest_distances_of_other_pairs_Å": {"Mg–Co": 3.86}, "lowest_mixture_of_other_formulas": [{"formula": "Sc3MgCo2", "space_group": "P4/mmm", "share_of_atoms": 0.75, "formation_energy_eV_per_atom": -0.259, "structure_is_from": "OQMD"}, {"formula": "ScCo", "space_group": "Pm-3m", "share_of_atoms": 0.25, "formation_energy_eV_per_atom": -0.295, "structure_is_from": "the Materials Project"}], "energy_above_that_mixture_meV_per_atom": 1}, "notes_on_the_results": {"notes": ["The relaxed crystal is itself among the listed phases, one built by analogy with a form of Sc₄Co₃Cu."]}, "run_times": {"relaxation_and_ground_state": ["The learned potential PET-OMat, first guess at the structure, which DFT may not use (8 atoms): 11 s on 4 vCPUs (AMD EPYC).", "r²SCAN single point, 2 runs (8 atoms, spin-polarised): 15 s (64 k-points) and 38 s (324 k-points, light settings) on 4 vCPUs (AMD EPYC).", "r²SCAN single point, 2 runs (16 atoms, spin-polarised, light settings): 1.8 min (200 k-points) and 1.8 min (196 k-points) on 16 vCPUs (AMD EPYC).", "r²SCAN relaxation, 4 runs (spin-polarised): from 11 s (8 atoms, 288 k-points, 5 steps) to 29 s (16 atoms, 144 k-points, 5 steps) on 16 vCPUs (AMD EPYC), summing to 78 s.", "r²SCAN single point, 9 runs: from 9 s (8 atoms, 324 k-points, light settings) to 32 s (16 atoms, 162 k-points, spin-polarised, light settings) on 4 vCPUs (AMD EPYC), summing to 3.1 min.", "r²SCAN single point, 7 runs (spin-polarised): from 13 s (16 atoms, 196 k-points, light settings) to 57 s (32 atoms, 128 k-points, light settings) on 16 vCPUs (AMD EPYC), summing to 2.7 min.", "r²SCAN single point with band energies (8 atoms, 676 k-points, bands at 169 k-points, spin-polarised): 17 s on 16 vCPUs (AMD EPYC).", "Together these used 2.4 vCPU-hours."]}}